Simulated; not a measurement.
{"formula": "LaY3Sc4O12", "space_group": "Pm", "property": "piezoelectric response", "method": {"name": "r²SCAN, from the Berry phases and stresses of strained cells, the Born charges and the vibrations at Γ, at 0 K", "program": "dft", "known_error": "In our tests of r²SCAN on three crystals like wurtzite, d₃₃ was 2 to 20% from the measured one, and a soft crystal's coefficients, or those whose electrons' and atoms' parts largely cancel, can be much further off."}, "notes": ["The coefficients are the independent ones of one domain, in Voigt's notation, with x along a and y in the plane of a and b. e is for a held strain, and d for a free crystal. Both change sign in the inverted crystal.", "The remaining notes are on the crystal's structure and ground state.", "The gap in r²SCAN is typically 20 to 30% too narrow, by our tests."], "values": {"largest_longitudinal_e_C_per_m2": 0.48, "largest_longitudinal_d_pC_per_N": 2.2, "largest_shear_d_pC_per_N": 4.3, "size_of_hydrostatic_d_pC_per_N": 1.1, "largest_longitudinal_g_mV_m_per_N": 8.4, "largest_thickness_coupling_k2_percent": 0.3, "largest_shear_thickness_coupling_k2_percent": 0.4, "largest_clamped_film_e31f_C_per_m2": 0.29, "largest_harvesting_figure_GPa": 0.3, "e_C_per_m2": {"e11": -0.26, "e12": -0.06, "e13": 0.06, "e15": 0.19, "e24": 0.26, "e26": -0.3, "e31": 0.06, "e32": 0.17, "e33": 0.31, "e35": -0.07}, "d_pC_per_N": {"d11": -1.2, "d12": 0.0, "d13": 0.7, "d15": 2.4, "d24": 2.4, "d26": -3.5, "d31": -0.3, "d32": 0.4, "d33": 1.0, "d35": -0.8}, "elastic_constants_GPa": {"C11": 298, "C12": 114, "C13": 128, "C22": 247, "C23": 120, "C33": 324, "C44": 103, "C55": 84.5, "C66": 83.5, "C15": 8.4, "C25": -1.9, "C35": 2.2, "C46": -3.6}}, "structure": {"cell": {"a": 5.485, "b": 7.959, "c": 5.741, "beta": 90.03}, "sites": [["La", "1a", -0.0026, 0, -0.0031], ["Y", "1a", 0.4645, 0, 0.5071], ["Y", "1b", 0.5029, 0.5, 0.3874], ["Y", "1b", 0.9655, 0.5, 0.8802], ["Sc", "2c", 0.4833, 0.255, 0.9462], ["Sc", "2c", 0.9872, 0.2538, 0.4437], ["O", "1a", 0.5825, 0, 0.8931], ["O", "1a", 0.8588, 0, 0.4116], ["O", "1b", 0.115, 0.5, 0.5], ["O", "1b", 0.3539, 0.5, 0.0059], ["O", "2c", 0.1847, 0.1944, 0.7431], ["O", "2c", 0.3008, 0.1888, 0.2579], ["O", "2c", 0.6844, 0.3206, 0.645], ["O", "2c", 0.7941, 0.3178, 0.139]], "relaxed_in": "r²SCAN", "starting_structure": "a calculated one from the Materials Project"}, "ground_state": {"method": "r²SCAN", "program": "dft", "energy_above_hull_meV_per_atom": 20, "magnetic_order": "none"}, "notes_on_the_results": {"notes": ["The longitudinal e is largest in size along (x, y, z) = (−0.55, 0.66, 0.51), at +0.48 C/m². Of that, +0.01 comes from the electrons with the atoms held, and +0.47 from the atoms' shifts, to which the vibration at 114 cm⁻¹ (57% O and 34% Y, by kinetic energy) gives +0.39.", "A plate's most nearly longitudinal thickness vibration has a coupling k² of up to 0.3%, with the plate's normal along (x, y, z) = (−0.59, 0.65, 0.47). Along it, the static permittivity with the cell held is 29.3, and the stiffness against stretching is 291 GPa. A shear thickness vibration's k² is up to 0.4%, with the normal along (x, y, z) = (0.40, 0.84, 0.36). Its motion is along (x, y, z) = (−0.57, −0.15, 0.81), with an e of 0.34 C/m² in size and a stiffness at zero field of 96.0 GPa. The static permittivity along that normal is 30.1.", "In a film that its substrate holds in the plane, the transverse coefficient e₃₁,f, which is the charge on its faces for a stretch in the plane, is up to 0.29 C/m² in size, with the film's normal along (x, y, z) = (−0.43, 0.81, 0.39). With that normal, e₃₁,f is −0.29 C/m² for a stretch along (x, y, z) = (0.60, 0.58, −0.54), against −0.20 for one across that. Of the −0.29, +0.01 comes from the electrons with the atoms held, and −0.30 from the atoms' shifts, to which the vibration at 114 cm⁻¹ (57% O and 34% Y, by kinetic energy) gives −0.65. The harvesting figure e₃₁,f²/ε is up to 0.30 GPa, with the normal along (x, y, z) = (−0.43, 0.81, 0.41), where e₃₁,f is 0.28 C/m² in size and the film's relative permittivity is 30.7.", "In size, the largest longitudinal d is 2.2 pC/N, along (x, y, z) = (−0.62, 0.68, 0.40). The largest voltage coefficient g of a plate with electrodes on its faces, which is d over the free crystal's permittivity, both along its normal, is 8.4 mV m/N, along (x, y, z) = (−0.63, −0.63, 0.45). The largest shear coefficient of any cut is 4.3 pC/N in size, with the field along b, and the shear in a plane that contains the field. The hydrostatic coefficient, which is the polarisation that an equal pressure on all sides gives, is 1.1 pC/N in size."]}, "run_times": {"this_property": ["r²SCAN DFPT Γ-point phonons, permittivity and Born charges with their ground state (20 atoms, 36 k-points, further k-points of its own for the field's response): 3.3 min on 4 vCPUs (Intel Xeon 6975P-C).", "r²SCAN single point with Berry-phase polarisation, 5 runs (20 atoms, 100 k-points): 43 to 46 s each on 4 vCPUs (AMD EPYC), summing to 3.7 min.", "r²SCAN single point with Berry-phase polarisation, 4 runs (20 atoms, 100 k-points): 16 to 18 s each on 16 vCPUs (AMD EPYC), summing to 66 s.", "Together these used 46 vCPU-minutes."]}}